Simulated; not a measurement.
{"formula": "Ca3La5", "space_group": "P4/mmm", "property": "magnetic ground state among collinear orders", "method": {"name": "r²SCAN", "program": "dft", "known_error": "On metals with no moment on V to Ni or in an f shell in our tests, it told rightly whether a magnet has a net moment or is an antiferromagnet in 4 of 7, gave moments to 7 of 18 that have no magnetic order, and made weak magnets' moments several times too large. Its competing phases and elements may have used any of our builds. Put on one zero, their energies agreed within 0.13 meV per atom in nine of ten, but about one magnetic run in fifty ended in another state."}, "notes": ["The moments are spins alone, and a site's is that within a sphere whose radius is about 0.4 of its atom's shortest bond.", "A label such as La2 counts that element's sites, in the structure's order.", "r²SCAN can give a metal moments that are too large, or that the real one lacks, and can choose the wrong order."], "caution": "Some of these results are doubtful; see the notes after them.", "structure": {"cell": {"a": 3.8, "c": 22.348}, "sites": [["Ca", "1a", 0, 0, 0], ["Ca", "2h", 0.5, 0.5, 0.1316], ["La", "1b", 0, 0, 0.5], ["La", "2g", 0, 0, 0.2666], ["La", "2h", 0.5, 0.5, 0.3817]], "relaxed_in": "r²SCAN", "starting_structure": "a calculated one from the Alexandria database"}, "values": {"magnetic_order": "antiferromagnetic", "kind_of_order_is_decided_in_this_method": true, "net_moment_μB_per_formula_unit": 0.0, "site_moments_μB": {"La2": [0.49, -0.49], "La3": [0.1, -0.1]}}, "ground_state": {"method": "r²SCAN", "program": "dft", "energy_above_hull_meV_per_atom": 0}, "notes_on_the_results": {"notes": ["By their coarse meshes of k-points, the list's energies can be several meV off.", "The crystal's relaxation began in space group Cmmm with 8 atoms in the primitive cell, and ended within 0.03 Å of the higher symmetry of space group P4/mmm.", "Spins are parallel out to 8.50 Å, and opposed in all of the La2–La2 pairs at 10.43 Å and in none at 10.75 Å. The spins form alternating (001) layers, 10.4 to 11.9 Å apart.", "This is the lowest state found from 15 collinear starts. The list's distances and energies, per magnetic atom, are from rougher runs with fewer k-points, on the structure relaxed from parallel spins. With the two compared states relaxed and with the full k-points, this state lies 74 meV per magnetic atom below parallel spins. The list leaves out further states, from +4.5 up. The atoms that count as magnetic here are 2/5 of the La."]}}